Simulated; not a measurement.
{"formula": "CuWO4", "space_group": "P-1", "property": "Bader charges", "method": {"name": "r²SCAN+U (U = 3 eV on Cu and 3 eV on W), with Bader's analysis of the density", "program": "our DFT code", "known_error": "In our tests on over 100 crystals, our DFT code's and VASP's mean charges of an element differed by 0.01 e in the median, and by about 0.3 e at most, in perchlorates, where our DFT code's match a calculation with all the electrons."}, "notes": ["Sites are numbered by element in the order of the structure's list, and are given only where an element's atoms differ by 0.05 e or more.", "A Bader charge is not an oxidation state: in a salt it's usually smaller, and in an alloy it also counts how the atoms share the space.", "Our own script averages the atoms' charges, and gives any maximum of the density on a bond between two like atoms of a non-metal or metalloid to those atoms.", "The values leave out spin–orbit coupling.", "The remaining notes are on the crystal's structure and ground state.", "A crystal with this formula and space group has been made, but this one began from another, predicted structure, and needn't have the same arrangement of atoms.", "In our tests on ten oxides and oxychlorides of divalent Cu, the gap in r²SCAN with a U missed measured ones by 0.4 eV on average, and was from 1.0 too narrow to 0.4 too wide.", "r²SCAN+U can choose the wrong magnetic order, or give one to a crystal that really has none."], "values": {"mean_charges_e": {"Cu": 1.3, "W": 3.12, "O": -1.11}, "charges_of_unlike_sites_e": {"O1": -1.13, "O2": -1.08, "O3": -1.01, "O4": -1.2}, "mean_basin_volumes_Å3": {"Cu": 9.5, "W": 9.3, "O": 13.5}}, "structure": {"cell": {"a": 5.143, "b": 5.395, "c": 5.814, "alpha": 113.99, "beta": 91.83, "gamma": 96.52}, "sites": [["Cu", "2i", 0.2357, 0.0468, 0.1524], ["W", "2i", 0.2412, 0.4572, 0.8061], ["O", "2i", 0.0847, 0.7233, 0.204], ["O", "2i", 0.1594, 0.7732, 0.7981], ["O", "2i", 0.3333, 0.2657, 0.5053], ["O", "2i", 0.4021, 0.308, 0.0281]], "relaxed_in": "r²SCAN+U (U = 3 eV on Cu and 3 eV on W)", "starting_structure": "a calculated one from the Open Quantum Materials Database"}, "ground_state": {"method": "r²SCAN+U", "program": "our DFT code", "energy_above_hull_meV_per_atom": 47, "magnetic_order": "antiferromagnetic"}, "notes_on_the_results": {"notes": ["The remaining notes are on the crystal's structure and ground state.", "The crystal lies 47 meV per atom above another structure of this formula, a measured one (COD 2101692) in space group P-1 too but with its atoms arranged differently."]}, "run_times": {"this_property": ["Our DFT code, r²SCAN+U single point with Bader charges (24 atoms, 144 k-points, spin-polarised): 59 s on 16 vCPUs (AMD EPYC)."]}}